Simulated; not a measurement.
{"formula": "CaRu0.25Rh0.75O3", "space_group": "Pnma", "property": "random alloy", "of": {"alloy": "CaRu1-xRhxO3", "x": 0.75}, "method": {"name": "r²SCAN on a special quasirandom cell of 80 atoms, at 0 K and without the entropy of mixing", "program": "The DFT code, and icet 4.0 for the arrangement", "known_error": "We have no test on such alloys, and in our tests on eight alloys of two metals, the mixing energy missed the measured or fitted one by 17 meV per atom on average, and by 48 in Cu–Au."}, "notes": ["In our tests two codes' mixing energies differed by up to 1.3 meV per atom, which here would be 0.03 eV in the interaction parameter.", "In our tests on metals, r²SCAN made strong magnets' moments 14% too large on average, and gave moments to many that have no magnetic order, which can also shift a mixing energy.", "Without a U, r²SCAN's gap in a compound with moments on an open d shell can be several times too narrow, or missing.", "The cell holds only 4 Ru atoms, so it is a rough stand-in for a random alloy.", "The distances are means over each shared site's 6 nearest atoms.", "The formation energy is relative to fcc Ca, fcc Rh, hcp Ru and O₂ molecules."], "structure": {"cell": {"a": 5.572, "b": 7.634, "c": 5.313}, "sites": [["Ca", "4c", 0.0633, 0.25, 0.4824], [{"Ru": 0.25, "Rh": 0.75}, "4a", 0, 0, 0], ["O", "4c", 0.4666, 0.25, 0.6014], ["O", "8d", 0.1987, 0.5509, 0.6936]], "relaxed_in": "r²SCAN", "starting_structure": "one between the relaxed CaRuO3 and CaRhO3, both begun in the structure of CaRuO3, which is a measured one from the Crystallography Open Database"}, "values": {"mixing_energy_meV_per_atom": -19.4, "interaction_parameter_eV_per_shared_site": -0.517, "formation_energy_eV_per_atom": -1.958, "net_spin_moment_μB_per_atom": 0.25, "mean_sizes_of_spin_moments_in_atomic_spheres_μB": {"Rh": 0.4, "Ru": 1.42, "O": 0.13}, "density_g_per_cm3": 5.6, "volume_Å3_per_atom": 11.3, "volume_above_vegards_law_percent": 0.2, "mean_nearest_neighbour_distances_Å": {"Ru–O": 1.96, "Rh–O": 2.01}}, "ground_state": {"method": "r²SCAN", "program": "dft", "energy_above_hull_meV_per_atom": 13}, "notes_on_the_results": {"notes": ["Among measured and predicted phases the hull is of CaRhO3 (Cmcm) and Ca2RhRuO6 (P2_1/c), and lies 32 meV per atom below the end members in this structure, from which the mixing energy is taken.", "The mixing energy takes the end members on the cell's own k-points, and would be −19.4 meV per atom with them on their usual meshes. In our tests on small cells of metals, the k-points left errors of up to 4 meV per atom in the mixing energy.", "The cell's spins were started in the ferromagnetic order that was found for CaRhO3, but any on Ru as they lie in CaRuO3. No other start was tried, so a lower state may exist, and a real alloy's spins may be disordered. The mixing energy is taken from each end member's own lowest state, which for CaRuO3 is ferromagnetic.", "Spin–orbit coupling is left out, though it is strong on Rh and Ru, and can change or remove the moments, and with them the order and any gap.", "The structure is the supercell's average, in CaRuO3's symmetry, and the atoms lie up to 0.07 Å from its sites. A learned potential took the relaxation's first steps, and DFT finished it."]}, "run_times": {"this_property": ["r²SCAN single point, 19 runs: from 9 s (20 atoms, 120 k-points, light settings) to 4.5 min (40 atoms, 54 k-points, spin-polarised, light settings) on 4 vCPUs, summing to 26 min.", "r²SCAN single point, 7 runs (spin-polarised): from 6 s (20 atoms, 144 k-points, light settings) to 77 s (40 atoms, 60 k-points, light settings) on 16 vCPUs, summing to 3.6 min.", "r²SCAN single point (40 atoms, 224 k-points, spin-polarised): 5 s on one H100 GPU.", "r²SCAN relaxation (20 atoms, 200 k-points, spin-polarised, 6 steps): 74 s on 4 vCPUs (Intel Xeon 6975P-C).", "r²SCAN relaxation, 2 runs (spin-polarised): 42 s (20 atoms, 392 k-points, 4 steps) and 1.8 min (40 atoms, 96 k-points, 6 steps) on 16 vCPUs.", "r²SCAN relaxation, 3 runs (spin-polarised, 5 steps): from 4 s (20 atoms, 180 k-points) to 6 s (40 atoms, 96 k-points) on one H100 GPU, summing to 16 s.", "r²SCAN single point with band energies, 2 runs (20 atoms, 448 k-points, spin-polarised): 32 s (bands at 4 k-points) and 56 s (bands at 172 k-points) on 16 vCPUs (Intel Xeon).", "The learned potential PET-MAD, first guess at the structure, which DFT may not use (20 atoms): 11 s on 4 vCPUs (AMD EPYC).", "r²SCAN single point, 2 runs (20 atoms): 13 s (144 k-points, light settings) and 21 s (54 k-points, spin-polarised) on 4 vCPUs (Intel Xeon).", "r²SCAN single point, 30 runs (spin-polarised): from 9 s (20 atoms, 210 k-points, light settings) to 7.4 min (80 atoms, 128 k-points) on 16 vCPUs, summing to 32 min.", "r²SCAN relaxation, 6 runs (spin-polarised): from 20 s (20 atoms, 180 k-points, 5 steps) to 5.2 min (80 atoms, 60 k-points, 5 steps) on 16 vCPUs, summing to 14 min.", "r²SCAN single point with band energies, 2 runs (20 atoms, 512 k-points, spin-polarised): 33 s (bands at 22 k-points) and 34 s (bands at 205 k-points) on 16 vCPUs.", "The learned potential PET-OMat, relaxations of the shaken end members, with the choice of their supercell (80 atoms): 46 s on 4 vCPUs (AMD EPYC).", "icet and the learned potential PET-OMat, search for a special quasirandom structure, and its relaxation to start DFT from (80 atoms): 41 s on 4 vCPUs (AMD EPYC).", "Together these used 17 vCPU-hours and 21 s of an H100.", "Its runs, timed or not, include those on its pure end members."]}}